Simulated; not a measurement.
{"formula": "AlAs", "crystal": "AlAs", "space_group": "F-43m", "property": "how much a point defect lowers the lattice thermal conductivity", "of": {"defect": "Ga on Al's site", "site": "4a (0, 0, 0)", "charge": 0, "unpaired_electrons": 0, "guest's_distance_from_that_site_in_r²SCAN_Å": 0.0, "masses_amu": {"Ga": 69.7, "Al": 27.0}, "1e20_per_cm3_as_percent_of_the_atoms": 0.23}, "series": ["Defects on Al's site in AlAs, at a charge of 0, as scatterers of heat", "Ga on Al's site in AlAs, at each charge, as a scatterer of heat", "Ga on Al's site in different crystals, at a charge of 0, as a scatterer of heat"], "method": {"programs": "VASP 6.6.1 for the forces, phono3py 4.13 for three-phonon scattering and the Boltzmann equation, FourPhonon 1.3 for four-phonon scattering, and our own scripts for the sum over the three lowest branches, isotope scattering (by Tamura's formula), relaxations, force constants and T-matrix", "steps": ["The defect's spin and starting structure were taken from a separate search of ours in VASP, among several structures. By that search's energies in r²SCAN, set against HSE06's band edges, this is its stable charge for Fermi levels from 0 to 2.09 eV above the valence-band top, in a gap of 2.09 eV.", "It was relaxed in r²SCAN in supercells of 64 and 216 sites, and from r²SCAN's structure in HSE06 and in PBEsol in 64, each at that method's own lattice constants. Since one k-point can distort a defect in the small supercell, r²SCAN relaxed it there with 4 symmetric ones, and the force that one alone then leaves was taken out of the other two methods' relaxations. Its distances and stretching constants are given for the large supercell in r²SCAN, and for the small one in the other two.", "In each of those, force constants were calculated for the guest and its first neighbours, and for any far-moved or spin-bearing atoms and their neighbours, by moves of ±0.02 Å, with symmetry used for equivalent atoms. In r²SCAN's small supercell that was done for the nearest 17 atoms, out to about the second neighbours, and every method takes the outer ones' part from there. HSE06 and PBEsol take the change from the small supercell to the large one from r²SCAN. Further out, to about 11 Å, the change in the force constants comes from the defect's strain and the pure crystal's third-order constants.", "Each phonon's rate of scattering is the T-matrix's, which holds to all orders for one defect in an endless crystal (after Mingo and others, 2010). It's averaged over the defect's orientations, multiplied by the concentration, and added to the phonon's other rates. A rate that is given for a frequency is a weighted mean over the phonons within about 12% of it, each scaled to it as the fourth power (or within about 20% and as the square, for the pure crystal's). So near a sharp resonance it can be far from the rate at that very frequency. Mass and bonds interfere, so their separate parts don't add up to the whole. A resonance here is a frequency at which one scattering channel's phase shift rises through an odd multiple of π/2, where that channel scatters as strongly as it can. It may be sharp or very broad, and is counted only if the shift goes on by at least 0.1π before it falls back. The shifts are found with the crystal's spectrum smoothed over about 0.2% of its highest frequency, so a resonance that needs a sharper feature of that spectrum, such as a flat band's edge, isn't counted. In 200 tests on coarser grids of frequencies and wavevectors, 96% gave the same result within 3%. In the others the lowest resonance moved by up to 60%, or was found on only one grid.", "The pure crystal was relaxed in each method, at 0 K and with no thermal expansion. HSE06's was relaxed in r²SCAN with the hybrid's change in the forces and stress added, as found in a supercell of 64 atoms.", "Its harmonic force constants come from moving each atom by ±0.02 Å, in r²SCAN in a supercell of 216 atoms. HSE06's and PBEsol's are those, plus the method's own difference from r²SCAN in 64 atoms. Each supercell has one k-point, away from Γ, and a cutoff of 420 eV. The dipoles' long-range part has VASP's Born charges in PBEsol, and the electronic permittivity in r²SCAN from our DFT code. It's multiplied by 0.99 in HSE06 and 0.89 in PBEsol, as fitted to their distant force constants.", "Its third- and fourth-order constants were fitted to the forces in small, randomly shaken supercells, in r²SCAN and in PBEsol. HSE06 has no fit of its own. It takes r²SCAN's, with the third order multiplied by 1.01, the ratio of the two methods' cubic forces in one shaken supercell.", "The conductivity is the lattice's alone, with three-phonon, four-phonon and natural isotope scattering, and is a mean over directions unless one is named. Relaxation times were summed over a mesh of 29,791 wavevectors, except in the three lowest branches, which our own script summed over 6,000 distinct ones that crowd towards Γ. There the three- and four-phonon rates are interpolated, with the three-phonon ones near Γ calculated on meshes two and four times as fine. For longer waves than were calculated, both are taken to fall as the square of the frequency. What the full solution of the Boltzmann equation adds to the relaxation times' result was taken from a mesh of 9,261 wavevectors, and the tunnelling between branches was added."], "known_error": "This method missed our pass mark against measurements at 300 K. For 11 impurities that give few free carriers, r²SCAN's added thermal resistivity is typically off by a factor of 1.6, either way, where the mark was 1.5. The worst three are off by 2.5 to 3, and the conductivity itself typically by 22%. Of 21 pairs of their samples that differ clearly, 15 are in the right order. A twelfth impurity gave no result. The change in the force constants is cut off beyond the nearest atoms, in every method alike. Against r²SCAN's own forces for a frozen sound wave, on ten dopants, that put the bonds' part of the scattering off by about 10% in the middle of the acoustic band, and by a typical factor of 1.5 (2.7 at worst) at the lowest frequencies tested, either way. Against published calculations of 12 defects, r²SCAN's added resistivity is within 40% for nine. For three shallow dopants it's about two to four times smaller than theirs, which we haven't explained."}, "results": {"r²SCAN": {"mean_conductivity_at_300_K_W_per_m_K": {"pure": 99.9, "1e17 per cm³": 99.8, "1e18 per cm³": 98.9, "1e19 per cm³": 90.8, "1e20 per cm³": 58.7, "1e21 per cm³": 25.2}, "defects_per_cm3_that_lower_it_by": {"a tenth": 1.1e+19, "half": 1.6e+20}, "with_1e20_defects_per_cm3": {"fall_at_300_K_percent": 41, "added_thermal_resistivity_at_300_K_m_K_per_kW": 7.0, "conductivity_at_300_K_with_part_of_the_scattering_W_per_m_K": {"the change of mass alone": 63.0, "the change of the bonds alone": 97.2}, "other_conductivities_W_per_m_K": {"at 200 K": {"pure": 173, "with_defects": 84.8}, "at 400 K": {"pure": 68.4, "with_defects": 45.1}, "at 600 K": {"pure": 39.9, "with_defects": 30.3}, "with boundaries that limit free paths to 20 nm, at 300 K": {"pure": 9.52, "with_defects": 8.45}, "with boundaries that limit free paths to 100 nm, at 300 K": {"pure": 27.6, "with_defects": 20.5}, "with boundaries that limit free paths to 1000 nm, at 300 K": {"pure": 68.7, "with_defects": 40.8}}, "below_which_half_of_the_heat_is_carried_by_relaxation_times_at_300_K": {"frequency_THz": {"pure": 2.5}, "free_path_nm": {"pure": 350}}, "mean_scattering_rates_of_phonons_at_300_K_per_ns": {"0.5 THz": {"by_the_defects": 0.0054, "by_their_mass_alone": 0.0052, "by_their_bonds_alone": 0.00012, "in_the_pure_crystal": 1.0}, "1 THz": {"by_the_defects": 0.11, "by_their_mass_alone": 0.1, "by_their_bonds_alone": 0.0026, "in_the_pure_crystal": 3.3}, "1.5 THz": {"by_the_defects": 0.85, "by_their_mass_alone": 0.74, "by_their_bonds_alone": 0.018, "in_the_pure_crystal": 4.8}, "2 THz": {"by_the_defects": 6.4, "by_their_mass_alone": 4.7, "by_their_bonds_alone": 0.081, "in_the_pure_crystal": 7.1}, "3 THz": {"by_the_defects": 32, "by_their_mass_alone": 24, "by_their_bonds_alone": 1.4, "in_the_pure_crystal": 18}, "4 THz": {"by_the_defects": 17, "by_their_mass_alone": 13, "by_their_bonds_alone": 0.93, "in_the_pure_crystal": 54}}}, "lowest_resonance": "none up to 4.5 THz, below which over 90% of the pure crystal's heat is carried", "the_guest's_neighbours": [{"to": "4 As", "distance_Å": 2.46, "stretching_constant_eV_per_Å2": 5.4}], "Al's_neighbours_in_the_pure_crystal": [{"to": "4 As", "distance_Å": 2.46, "stretching_constant_eV_per_Å2": 5.8}], "principal_stiffnesses_against_moving_that_atom_alone_eV_per_Å2": {"Ga": [9.3, 9.3, 9.3], "Al in the pure crystal": [10.1, 10.1, 10.1]}}, "HSE06": {"mean_conductivity_at_300_K_W_per_m_K": {"pure": 99.6, "1e17 per cm³": 99.5, "1e18 per cm³": 98.6, "1e19 per cm³": 91.1, "1e20 per cm³": 59.8, "1e21 per cm³": 25.4}, "defects_per_cm3_that_lower_it_by": {"a tenth": 1.2e+19, "half": 1.8e+20}, "with_1e20_defects_per_cm3": {"fall_at_300_K_percent": 40, "added_thermal_resistivity_at_300_K_m_K_per_kW": 6.7, "conductivity_at_300_K_with_part_of_the_scattering_W_per_m_K": {"the change of mass alone": 63.4, "the change of the bonds alone": 97.3}, "other_conductivities_W_per_m_K": {"at 200 K": {"pure": 173, "with_defects": 86.6}, "at 400 K": {"pure": 68.3, "with_defects": 45.9}, "at 600 K": {"pure": 40.2, "with_defects": 30.8}, "with boundaries that limit free paths to 20 nm, at 300 K": {"pure": 9.58, "with_defects": 8.53}, "with boundaries that limit free paths to 100 nm, at 300 K": {"pure": 27.6, "with_defects": 20.7}, "with boundaries that limit free paths to 1000 nm, at 300 K": {"pure": 68.2, "with_defects": 41.5}}, "below_which_half_of_the_heat_is_carried_by_relaxation_times_at_300_K": {"frequency_THz": {"pure": 2.5}, "free_path_nm": {"pure": 360}}, "mean_scattering_rates_of_phonons_at_300_K_per_ns": {"0.5 THz": {"by_the_defects": 0.0054, "by_their_mass_alone": 0.0053, "by_their_bonds_alone": 0.00011, "in_the_pure_crystal": 1.1}, "1 THz": {"by_the_defects": 0.11, "by_their_mass_alone": 0.1, "by_their_bonds_alone": 0.0023, "in_the_pure_crystal": 3.3}, "1.5 THz": {"by_the_defects": 0.85, "by_their_mass_alone": 0.76, "by_their_bonds_alone": 0.016, "in_the_pure_crystal": 4.5}, "2 THz": {"by_the_defects": 6.5, "by_their_mass_alone": 5.0, "by_their_bonds_alone": 0.076, "in_the_pure_crystal": 7.2}, "3 THz": {"by_the_defects": 31, "by_their_mass_alone": 24, "by_their_bonds_alone": 1.4, "in_the_pure_crystal": 19}, "4 THz": {"by_the_defects": 16, "by_their_mass_alone": 13, "by_their_bonds_alone": 0.74, "in_the_pure_crystal": 46}}}, "lowest_resonance": "none up to 4.5 THz, below which over 90% of the pure crystal's heat is carried", "the_guest's_neighbours": [{"to": "4 As", "distance_Å": 2.46, "stretching_constant_eV_per_Å2": 5.6}], "Al's_neighbours_in_the_pure_crystal": [{"to": "4 As", "distance_Å": 2.46, "stretching_constant_eV_per_Å2": 5.9}], "principal_stiffnesses_against_moving_that_atom_alone_eV_per_Å2": {"Ga": [9.5, 9.5, 9.5], "Al in the pure crystal": [10.2, 10.2, 10.2]}}, "PBEsol": {"mean_conductivity_at_300_K_W_per_m_K": {"pure": 70.6, "1e17 per cm³": 70.6, "1e18 per cm³": 70.2, "1e19 per cm³": 66.9, "1e20 per cm³": 49.4, "1e21 per cm³": 22.7}, "defects_per_cm3_that_lower_it_by": {"a tenth": 2.1e+19, "half": 3.1e+20}, "with_1e20_defects_per_cm3": {"fall_at_300_K_percent": 30, "added_thermal_resistivity_at_300_K_m_K_per_kW": 6.1, "conductivity_at_300_K_with_part_of_the_scattering_W_per_m_K": {"the change of mass alone": 51.5, "the change of the bonds alone": 69.4}, "other_conductivities_W_per_m_K": {"at 200 K": {"pure": 122, "with_defects": 73.5}, "at 400 K": {"pure": 48.3, "with_defects": 36.9}, "at 600 K": {"pure": 28.2, "with_defects": 23.7}, "with boundaries that limit free paths to 20 nm, at 300 K": {"pure": 8.2, "with_defects": 7.44}, "with boundaries that limit free paths to 100 nm, at 300 K": {"pure": 21.5, "with_defects": 17.2}, "with boundaries that limit free paths to 1000 nm, at 300 K": {"pure": 47.8, "with_defects": 33.6}}, "below_which_half_of_the_heat_is_carried_by_relaxation_times_at_300_K": {"frequency_THz": {"pure": 2.1}, "free_path_nm": {"pure": 310}}, "mean_scattering_rates_of_phonons_at_300_K_per_ns": {"0.5 THz": {"by_the_defects": 0.007, "by_their_mass_alone": 0.0067, "by_their_bonds_alone": 0.00026, "in_the_pure_crystal": 1.4}, "1 THz": {"by_the_defects": 0.15, "by_their_mass_alone": 0.14, "by_their_bonds_alone": 0.0056, "in_the_pure_crystal": 3.4}, "1.5 THz": {"by_the_defects": 1.3, "by_their_mass_alone": 1.2, "by_their_bonds_alone": 0.041, "in_the_pure_crystal": 5.1}, "2 THz": {"by_the_defects": 14, "by_their_mass_alone": 11, "by_their_bonds_alone": 0.25, "in_the_pure_crystal": 14}, "3 THz": {"by_the_defects": 19, "by_their_mass_alone": 15, "by_their_bonds_alone": 1.8, "in_the_pure_crystal": 35}, "4 THz": {"by_the_defects": 13, "by_their_mass_alone": 12, "by_their_bonds_alone": 0.8, "in_the_pure_crystal": 43}}}, "lowest_resonance": "none up to 4.4 THz, below which over 90% of the pure crystal's heat is carried", "the_guest's_neighbours": [{"to": "4 As", "distance_Å": 2.46, "stretching_constant_eV_per_Å2": 5.4}], "Al's_neighbours_in_the_pure_crystal": [{"to": "4 As", "distance_Å": 2.46, "stretching_constant_eV_per_Å2": 5.8}], "principal_stiffnesses_against_moving_that_atom_alone_eV_per_Å2": {"Ga": [9.0, 9.0, 9.0], "Al in the pure crystal": [9.6, 9.6, 9.6]}}}, "agreement": "At 300 K, 1e20 of these defects per cm³ lower the mean conductivity by 41% in r²SCAN, 40% in HSE06 and 30% in PBEsol. So the methods agree closely on the added resistivity, whose largest value is 1.15 times the smallest. Beside that of the Al that it replaces, the guest's mean stiffness is 8% lower in r²SCAN, 7% lower in HSE06 and 7% lower in PBEsol. In every method the change of mass alone scatters more than that of the bonds. None of them has a resonance in the range that was searched.", "structure": {"host": {"cell_in_Å": {"r²SCAN": {"a": 5.677}, "HSE06": {"a": 5.676}, "PBEsol": {"a": 5.682}}, "sites_in_r²SCAN": [["Al", "4a", 0.0, 0.0, 0.0], ["As", "4c", 0.25, 0.25, 0.25]], "starting_structure": "a measured one from the Crystallography Open Database"}, "the_guest's_place_in_r²SCAN_as_fractions_of_the_cell": [0.0, 0.0, 0.0], "nearby_atoms_in_r²SCAN_in_Å_from_the_guest_with_x_along_a_and_y_in_the_plane_of_a_and_b": [["Ga", 0.0, 0.0, 0.0], ["As", 1.42, 1.42, 1.42], ["As", -1.42, -1.42, 1.42], ["As", -1.42, 1.42, -1.42], ["As", 1.42, -1.42, -1.42], ["Al", 2.84, 2.84, 0.0], ["Al", -2.84, -2.84, 0.0], ["Al", -2.84, 0.0, -2.84], ["Al", 0.0, 2.84, -2.84], ["Al", 2.84, 0.0, 2.84], ["Al", 0.0, -2.84, 2.84], ["Al", 2.84, -2.84, 0.0], ["Al", 0.0, -2.84, -2.84], ["Al", 2.84, 0.0, -2.84], ["Al", -2.84, 2.84, 0.0], ["Al", -2.84, 0.0, 2.84], ["Al", 0.0, 2.84, 2.84]]}, "notes": {"on all the methods": ["These values are for this defect alone, spread at random, with no clusters or precipitates. The higher concentrations may be far more than the crystal can dissolve.", "Spin–orbit coupling is left out.", "In r²SCAN, the added resistivity at 1e20 per cm³ changes by 0.71% without the finest mesh of wavevectors, by relaxation times, and by 0.24% if the second neighbours' own force constants come from the strain alone.", "The pure crystal's own force constants and scattering rates were calculated once beforehand, in 100 core-hours, which the runs below leave out."]}, "run_times": ["r²SCAN relaxation in VASP, 2 runs (64 to 216 atoms): 600 to 1,542 s each on 32 vCPUs (AMD EPYC, Intel Xeon).", "r²SCAN relaxation in VASP (64 atoms): 238 s on 16 vCPUs (AMD EPYC).", "r²SCAN force constants in VASP (64 atoms): 710 s on 16 vCPUs (AMD EPYC).", "the change in the force constants, and the supercell's stability, 4 runs: 2 to 3 s each on 4 vCPUs (AMD EPYC, Intel Xeon).", "r²SCAN force constants in VASP, 2 runs (216 atoms): 1,091 to 1,617 s each on 32 vCPUs (AMD EPYC).", "the T-matrix, and the Boltzmann equation in phono3py, 3 runs: 296 to 338 s each on 16 vCPUs (AMD EPYC, Intel Xeon).", "the scattering's phase shifts, for any resonances, 3 runs: 63 to 84 s each on 16 vCPUs (AMD EPYC).", "HSE06 relaxation in VASP (64 atoms): 303 s on 16 vCPUs (AMD EPYC).", "HSE06 force constants in VASP (64 atoms): 1,496 s on 16 vCPUs (AMD EPYC).", "PBEsol relaxation in VASP (64 atoms): 42 s on 16 vCPUs (AMD EPYC).", "PBEsol force constants in VASP (64 atoms): 147 s on 16 vCPUs (AMD EPYC)."]}